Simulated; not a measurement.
{"formula": "AgNpSbS4", "space_group": "Imma", "property": "effective masses", "method": {"name": "r²SCAN+rVV10 without spin–orbit coupling or phonons, as the bare bands' conductivity masses, averaged over each edge's carriers at 300 K", "program": "The DFT code and BoltzTraP2 26.3.1", "known_error": "We have no test on magnets or on bands as narrow as its electrons', whose masses depend strongly on the functional, and whose real carriers often hop as small polarons."}, "notes": ["A carrier's mass is the harmonic mean over directions.", "The distance to the next band is the least at one k-point, among the states within 0.1 eV of the edge.", "The moments are held in their order, which a real crystal may have lost at 300 K. Another order, even of nearly the same energy, can halve or double a heavy mass.", "Values are capped at 50 mₑ. A heavier mass is only rough, and the interpolation's noise can make it far too light.", "In reality an actinide's 5f bands are much changed by spin–orbit coupling and by correlation, which are left out, so the figures for any edge that is made of them are only a rough guide.", "The remaining notes are on the crystal's structure and ground state.", "A partly filled 5f shell has several states in r²SCAN, and a calculation can end in one that is up to 0.1 eV per atom above the lowest, with another gap and another ranking of the magnetic orders.", "The ground state's moments on neptunium are the spins alone, without the orbital moments that spin–orbit coupling brings. The real moments on neptunium, and their order, may be quite different, or they may vanish.", "r²SCAN puts the filled 5f levels of neptunium too high and the empty ones too low, so the real gap may be much wider than r²SCAN's.", "The ground state's band edges weren't searched for again with spin–orbit coupling, so its gap with that may be too wide. The ground state's two gaps alone don't show whether spin–orbit coupling has inverted the bands.", "r²SCAN+rVV10 can choose the wrong magnetic order, or give one to a crystal that really has none."], "caution": "Some of these results are doubtful; see the notes after them.", "structure": {"cell": {"a": 7.749, "b": 8.039, "c": 11.253}, "sites": [["Ag", "4e", 0, 0.25, 0.6293], ["Np", "4a", 0, 0, 0], ["Sb", "4c", 0.25, 0.25, 0.25], ["S", "8h", 0, 0.0084, 0.238], ["S", "8i", 0.2344, 0.25, 0.007]], "relaxed_in": "r²SCAN+rVV10", "starting_structure": "a calculated one from the Alexandria database"}, "values": {"electron_mass_mₑ": 12, "electron_masses_by_direction_mₑ": {"along b": 5.0, "along c": 41, "along a": "over 50"}, "electron_density_of_states_mass_mₑ": 11, "effective_density_of_conduction_states_at_300_K_per_cm3": 8.6e+20, "distance_to_the_next_conduction_band_of_its_spin_eV": 0.0, "hole_mass_mₑ": 0.47, "hole_masses_by_direction_mₑ": {"along c": 0.36, "along b": 0.49, "along a": 0.66}, "hole_density_of_states_mass_mₑ": 0.46, "effective_density_of_valence_states_at_300_K_per_cm3": 7.7e+18, "distance_to_the_next_valence_band_of_its_spin_eV": 0.39}, "ground_state": {"method": "r²SCAN+rVV10", "program": "dft", "energy_above_hull_meV_per_atom": 44, "magnetic_order": "antiferromagnetic"}, "notes_on_the_results": {"notes": ["Electrons: 5.04 mₑ along b, 41.4 along c and 53 along a, with a harmonic mean of 12.4. Their density-of-states mass, with all bands and valleys, is 10.6 mₑ. At the edge's own wavevector, the next band of its spin lies 0.22 eV higher. Among the states within 0.1 eV of the edge, that vertical distance falls to zero.", "The gap of these bands, 0.39 eV, is well under HSE06's, 1.24, so their edges may be other states than the real ones, or have other shapes.", "The magnetic cell is twice as large as the crystal's primitive cell. That folds the bands, so the next band can be the same one, brought from another wavevector."]}, "run_times": {"this_property": ["r²SCAN+rVV10 single point with band energies, 10 runs (28 atoms, 72 k-points, spin-polarised): from 54 s (bands at 1 k-point) to 7.2 min (bands at 160 k-points) on 16 vCPUs, summing to 43 min.", "BoltzTraP2, band interpolation and Boltzmann transport (28 atoms, 20 bands, 526 irreducible k-points): 13 s on 4 vCPUs (Intel Xeon).", "Together these used 12 vCPU-hours."]}}